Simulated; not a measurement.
{"formula": "In2Te3", "space_group": "Imm2", "property": "relaxed structure and ground state", "method": {"name": "PBE", "program": "dft", "in_general": "The crystal is relaxed with density functional theory in a plane-wave PAW code, using PBE, a GGA functional, with spin. DFT starts from a learned potential's guess (PET-MAD or PET-OMat) where that lies near the starting structure, and from the starting structure too where the guess goes far. A few collinear magnetic orders are tried wherever a moment survives, and the relaxation keeps the starting symmetry unless such an order lowers it. All this is at 0 K, for perfectly ordered crystals, without zero-point energy, spin–orbit coupling, a Hubbard U or long-range dispersion forces.", "caveats": ["Spin–orbit coupling, which is left out, may narrow or close this gap. In our tests on 257 tellurides, pooled over methods from PBE and r²SCAN to hybrids and G₀W₀, it took 0.2 eV off the gap in the median, and up to 0.6.", "The real crystal is zinc blende with a third of its In sites empty, at random or in a large superstructure. This is a small ordered model of it, in Imm2."]}, "structure": {"cell": {"a": 4.461, "b": 13.413, "c": 6.389}, "sites": [["In", "4d", 0, 0.1604, 0], ["Te", "2a", 0, 0, 0.2728], ["Te", "4d", 0, 0.3488, 0.212]], "relaxed_in": "PBE", "starting_structure": "a calculated one from the Materials Project", "before_relaxation": {"space_group": "Imm2", "cell": {"a": 4.474, "b": 13.414, "c": 6.449}, "sites": [["In", "4d", 0, 0.1613, 0], ["Te", "2a", 0, 0, 0.2669], ["Te", "4d", 0, 0.3476, 0.2166]]}}, "values": {"volume_Å3_per_atom": 38.23, "density_g_per_cm3": 5.32, "formation_energy_eV_per_atom": -0.311, "band_gap_eV": 0.11, "least_direct_gap_eV": 0.17, "magnetic_order": "none"}, "notes_on_the_results": {"notes": ["Relaxed In₂Te₃: space group Imm2, 5 atoms in the primitive cell, 38.23 Å³ per atom, 5.32 g/cm³", "Neighbours: In has 4 Te (1 at 2.77, 1 at 2.87 and 2 at 2.89 Å) [InTe₄ tetrahedron, angles 101 to 113°]. Te1 has 2 In at 2.77 Å (102° apart). Te2 has 3 In (1 at 2.87 and 2 at 2.89 Å).", "Formation energy: −0.311 eV per atom, from tetragonal In (space group I4/mmm) and trigonal Te (space group P3_121).", "Magnetism: no moments survive from a start with parallel spins.", "Band gap (PBE): 0.11 eV, indirect, from the zone-boundary point k = (0, 1, 0) to Γ. The least direct gap is 0.17 eV, at Γ. Spin–orbit coupling, which is left out, may narrow or close this gap. In our tests on 257 tellurides, pooled over methods from PBE and r²SCAN to hybrids and G₀W₀, it took 0.2 eV off the gap in the median, and up to 0.6. Here k is in the reciprocal axes of the conventional cell."]}, "run_times": {"this_calculation": ["The learned potential PET-MAD, first guess at the structure, which DFT may not use (5 atoms): 16 s on 4 vCPUs (AMD EPYC).", "PBE single point, 3 runs (5 atoms): from 2 s (64 k-points, light settings) to 16 s (64 k-points, spin-polarised, light settings) on 4 vCPUs, summing to 27 s.", "PBE relaxation, 2 runs (5 atoms): 56 s (192 k-points, 2 steps) and 89 s (120 k-points, 8 steps) on 4 vCPUs (Intel Xeon).", "PBE single point with band energies, 3 runs (5 atoms, 135 k-points): from 4 s (bands at 4 k-points) to 18 s (bands at 120 k-points) on 4 vCPUs, summing to 29 s.", "Together these used 14 vCPU-minutes."]}}